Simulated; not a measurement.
{"formula": "BaSbSe2F", "space_group": "P-1", "property": "Seebeck coefficient against doping and temperature", "of": {"carriers": "electrons"}, "method": {"name": "Boltzmann equation at a constant relaxation time, on HSE06's bands with spin–orbit coupling, as our own script fitted them to its levels and r²SCAN's", "program": "The DFT code and BoltzTraP2 26.3.1", "known_error": "In our only tests with gaps over 1 eV in r²SCAN, on three oxides and TiCoSb, whose gaps reach 2.2 eV, it fell short of all 14 measured coefficients, typically by a third. Our checks add no k-points between the lines that a note describes, so a value can occasionally be off by several times what they show, above all where many bands cross near an edge, as in a supercell."}, "notes": ["Each mass is that of one parabolic band with as many electrons and the same conductivity or Seebeck coefficient.", "While one sign of carrier conducts, the coefficient depends on how the relaxation time changes with energy, and not on its length. The second set of values has scattering in proportion to the density of states, which in doped crystals missed measurements by more, nearly always falling short, and sometimes had the wrong sign.", "Doping only moves the Fermi level in the static crystal's bands, which is crude at 10²¹ per cm³. Phonon drag and polarons are left out, and whether the crystal can be so doped or so heated isn't calculated.", "The remaining notes are on the crystal's structure and ground state.", "The gap in r²SCAN+rVV10 is typically 20 to 30% too narrow, by our tests."], "caution": "Some of these results are doubtful; see the notes after them.", "structure": {"cell": {"a": 6.23, "b": 6.332, "c": 13.815, "alpha": 85.1, "beta": 85.35, "gamma": 89.83}, "sites": [["Ba", "2i", 0.228, 0.476, 0.1078], ["Ba", "2i", 0.272, 0.0154, 0.8935], ["Sb", "2i", 0.2351, 0.9694, 0.3745], ["Sb", "2i", 0.2696, 0.621, 0.6253], ["Se", "2i", 0.1554, 0.3748, 0.3823], ["Se", "2i", 0.2114, 0.957, 0.1945], ["Se", "2i", 0.2876, 0.5282, 0.8044], ["Se", "2i", 0.3372, 0.03, 0.6284], ["F", "2i", -0.0001, 0.7511, 0.0016], ["F", "2i", 0.5003, 0.746, 0.0018]], "relaxed_in": "r²SCAN+rVV10", "starting_structure": "a measured one from the Crystallography Open Database"}, "values": {"net_doping_per_cm3": [1e+18, 1e+19, 1e+20, 1e+21], "seebeck_coefficient_microvolt_per_K": {"300 K": [-479, -281, -98, -44], "600 K": [-567, -370, -187, -82], "900 K": [-638, -440, -253, -112]}, "seebeck_coefficient_with_scattering_by_density_of_states_microvolt_per_K": {"300 K": [-465, -268, -75, -28], "600 K": [-518, -320, -121, -35], "900 K": [-562, -364, -169, -55]}, "seebeck_coefficient_by_axis_microvolt_per_K": {"best conducting": {"300 K": [-479, -281, -95, -29], "600 K": [-555, -358, -170, -60], "900 K": [-614, -417, -227, -88]}, "second": {"300 K": [-481, -284, -113, -65], "600 K": [-616, -420, -248, -111], "900 K": [-706, -509, -320, -144]}, "third": {"300 K": [null, null, null, null], "600 K": [null, null, null, null], "900 K": [null, null, null, null]}}, "conductivity_over_relaxation_time_1e18_per_ohm_m_s": {"300 K": [0.056, 0.56, 5.4, 39], "600 K": [0.052, 0.52, 5.0, 38], "900 K": [0.047, 0.47, 4.5, 37]}, "conductivity_over_relaxation_time_by_axis_1e18_per_ohm_m_s": {"best conducting": {"300 K": [0.14, 1.4, 14, 68], "600 K": [0.13, 1.3, 12, 66], "900 K": [0.1, 1.0, 9.8, 63]}, "second": {"300 K": [0.027, 0.27, 2.6, 47], "600 K": [0.03, 0.3, 3.2, 48], "900 K": [0.036, 0.36, 3.8, 48]}, "third": {"300 K": [null, null, null, null], "600 K": [null, null, null, null], "900 K": [null, null, null, null]}}, "undoped_seebeck_coefficient_microvolt_per_K": {"900 K": -841}, "undoped_seebeck_coefficient_with_scattering_by_density_of_states_microvolt_per_K": {"900 K": -991}, "undoped_seebeck_coefficient_by_axis_microvolt_per_K": {"best conducting": {"900 K": -936}, "second": {"900 K": -616}, "third": {"900 K": null}}, "undoped_conductivity_over_relaxation_time_1e18_per_ohm_m_s": {"900 K": 0.00025}, "undoped_conductivity_over_relaxation_time_by_axis_1e18_per_ohm_m_s": {"best conducting": {"900 K": 0.00053}, "second": {"900 K": 0.00022}, "third": {"900 K": null}}, "undoped_carriers_of_each_sign_per_cm3": {"900 K": 4700000000000000.0}, "fermi_level_above_the_conduction_band_bottom_eV": {"300 K": [-0.08, -0.02, 0.08, 0.3], "600 K": [-0.22, -0.1, 0.05, 0.29], "900 K": [-0.38, -0.2, -0.01, 0.27]}, "conductivity_mass_in_electron_masses": {"300 K": [0.5, 0.5, 0.52, 0.73], "600 K": [0.54, 0.54, 0.57, 0.74], "900 K": [0.6, 0.6, 0.62, 0.76]}, "seebeck_mass_in_electron_masses": {"300 K": [0.89, 0.87, 0.76, 1.5], "600 K": [0.88, 0.88, 0.92, 1.4], "900 K": [1.0, 1.0, 1.1, 1.4]}, "highest_power_factor_over_relaxation_time_1e10_W_per_m_K2_s": {"300 K": 8.1, "600 K": 26, "900 K": 47}, "doping_at_that_power_factor_per_cm3": {"300 K": 7e+20, "600 K": 8e+20, "900 K": 9e+20}, "seebeck_coefficient_at_that_power_factor_microvolt_per_K": {"300 K": -53, "600 K": -92, "900 K": -120}, "with_a_coefficient_of_at_least_100_microvolt_per_K": {"highest_power_factor_over_relaxation_time_1e10_W_per_m_K2_s": {"300 K": 6.1, "600 K": 25}, "doping_at_that_power_factor_per_cm3": {"300 K": 4e+19, "600 K": 6e+20}, "seebeck_coefficient_at_that_power_factor_microvolt_per_K": {"300 K": -162, "600 K": -101}}, "gap_of_these_bands_eV": 1.77}, "ground_state": {"method": "r²SCAN+rVV10", "program": "dft", "energy_above_hull_meV_per_atom": 0, "magnetic_order": "none"}, "notes_on_the_results": {"notes": ["The bands are r²SCAN's, corrected by a fit to HSE06's own levels at 35 k-points. Near the edges the fit misses a point that is left out of it by about 3 meV, on average.", "The bands have a gap of 1.77 eV, against a gap of 1.36 eV in r²SCAN with spin–orbit coupling.", "The sums count the calculated bands' states within 1.2 eV of the band edges, with BoltzTraP2's limit on the Fermi function's argument (fd._FD_XMAX) set to 60. For the second set, our script finds the mean squared velocity at each energy in bins of 0.005 meV, on up to eight randomly shifted k-meshes.", "BoltzTraP2 interpolated the bands from 1,844 k-points that symmetry leaves distinct, and misses further points near the edges by about 2 meV. The crystal's lattice planes lie up to 13.7 Å apart, so each k-point near a band edge was put on a line of 16 across the zone, at right angles to those planes. As a check, the sums were repeated with lines of half as many, and with a Fourier series that is smoother from one line to the next, each time with other random shifts. That changes the given tables of Seebeck coefficients and conductivities by 1% or less, with a coefficient's size taken as at least 86 μV/K and at most 500. The values along an axis are null wherever it conducts under 2% as well as the best, since the fit's errors of a few meV can exceed the bands' own dispersion along it.", "The undoped values hang on the gap, and the coefficient above all on the assumption that electrons and holes have the same relaxation time. At 900 K they hold only for a perfect crystal, since a real one's defects can outnumber so few carriers. At 300 and 600 K so few carriers cross the gap that they aren't given.", "The values without an axis are for grains of all orientations side by side. In so low a symmetry the axes are the conductivity's principal ones, which are found anew at each doping and temperature. It can conduct under 5% as well along the third as it does at best, so the coefficient there is of little use.", "The highest power factor is sought among the dopings of 10¹⁷ to 10²¹ per cm³ that give the coefficient the carriers' own sign, and leave the Fermi level within 0.5 eV of the gap. At 300 and 600 K its coefficient is under 100 μV/K in size, so the carriers' own conduction of heat would leave a poor thermoelectric."]}, "run_times": {"this_property": ["r²SCAN single point (20 atoms, 18 k-points): 11 s on 4 vCPUs (Intel Xeon 6975P-C).", "r²SCAN single point (20 atoms, 72 k-points): 31 s on 16 vCPUs (AMD EPYC).", "r²SCAN single point with band energies, 3 runs (20 atoms, 18 k-points): from 18 s (bands at 45 k-points) to 33 s (bands at 68 k-points) on 16 vCPUs, summing to 82 s.", "r²SCAN+SOC single point with band energies, 34 runs (20 atoms, 18 k-points): from 19 s (bands at 7 k-points) to 6.4 min (bands at 61 k-points) on 16 vCPUs, summing to 63 min.", "Gaussian-process model of a hybrid's correction to the bands, 3 runs: 5 to 7 s each on 4 vCPUs (Intel Xeon), summing to 18 s.", "HSE06+SOC single point with band energies, 5 runs (20 atoms, 9 k-points, bands at 6 k-points, light settings): 2.5 to 5.5 min each on 32 vCPUs, summing to 19 min.", "BoltzTraP2, band interpolation and Boltzmann transport, 3 runs (20 atoms, 18 bands): from 16 s (924 irreducible k-points) to 47 s (1,844 irreducible k-points) on 4 vCPUs (AMD EPYC), summing to 1.7 min.", "Together these used 28 vCPU-hours."]}}